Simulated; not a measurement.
{"formula": "Ni2Si", "space_group": "Pnma", "property": "surface energy and work function", "of": {"face": "(2 1 0)", "termination": "NiSi, with Ni at 0.16 Å beneath it as cut"}, "method": {"name": "r²SCAN on a slab", "program": "dft", "known_error": "In our r²SCAN tests, work functions were 0.2 eV too low on average and up to 0.7 (37 faces of 16 crystals), and five elements' mean surface energies within 21% of measurement; compounds' are untested."}, "notes": ["The slab has no spin, so any moment that Ni would take up at the face is left out.", "The surface stress is rough: in our test on one face of a metal, it went from 0.8 to 1.9 N/m with the mesh and the thickness.", "The cut breaks 32.1 Ni–Si (2.29 to 2.69 Å) and 28.9 Ni–Ni (2.54 to 2.69 Å) bonds per nm², for the two new faces together.", "The slab is bare and stoichiometric. A learned potential (PET-OMat) chose its cut and starting positions, from which r²SCAN relaxed it. A reconstruction may have been missed, and no other thickness was tried."], "values": {"surface_energy_J_per_m2": 1.88, "work_function_eV": 5.03, "tensile_surface_stress_averaged_over_directions_N_per_m": 3.5, "outer_atoms_move_out_from_slab_middle_A": {"Ni": -0.14, "Si": 0.03}}, "measured": ["Measured on Ni2Si (Pnma): work function 4.94 eV."], "structure": {"cell": {"a": 4.935, "b": 3.698, "c": 7.006}, "sites": [["Ni", "4c", 0.042, 0.25, 0.2058], ["Ni", "4c", 0.1707, 0.25, 0.56], ["Si", "4c", 0.2102, 0.25, 0.8857]], "relaxed_in": "r²SCAN", "starting_structure": "a measured one from the Crystallography Open Database", "slab": {"atoms": 60, "thickness_A": 10.3, "surface_cell": {"a": 7.01, "b": 8.89, "gamma": 90.0}}}, "ground_state": {"method": "r²SCAN", "program": "dft", "energy_above_hull_meV_per_atom": 0, "magnetic_order": "none"}, "run_times": {"this_property": ["The learned potential PET-OMat, first guess at the structure, which DFT may not use (12 atoms): 10 s on 4 vCPUs (AMD EPYC).", "The learned potential PET-OMat, screening and relaxations of candidate slabs, 3 runs (at most 112 atoms): from 22 s (1 face) to 2.5 min (14 faces) on 16 vCPUs (AMD EPYC), summing to 3.4 min.", "r²SCAN relaxation in a fixed cell, 4 runs (cell with vacuum): from 1.7 min (24 atoms, 80 k-points, 4 steps) to 11 min (60 atoms, 30 k-points, 4 steps) on 16 vCPUs, summing to 18 min.", "r²SCAN single point, 7 runs: from 37 s (12 atoms, 1,680 k-points) to 5.5 min (60 atoms, 56 k-points, cell with vacuum) on 16 vCPUs, summing to 12 min.", "Together these used 8.9 vCPU-hours.", "These runs were for 4 cuts of its faces together."]}}